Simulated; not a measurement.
{"formula": "CoNi4", "space_group": "R-3m", "property": "surface energy and work function", "of": {"face": "(0 1 -1 2)", "termination": "Ni, with Ni at 0.42 Å and Co at 0.84 Å beneath it as cut"}, "method": {"name": "r²SCAN on a slab", "program": "dft", "known_error": "In our r²SCAN tests on four faces of Fe and Ni, work functions were 0.25 to 1.0 eV too low, and Fe's mean surface energy matched measurement; other magnets' are untested."}, "notes": ["The slab was started in the crystal's magnetic order, and no other was tried at the face.", "The surface stress is rough: in our test on one face of a metal, it went from 0.8 to 1.9 N/m with the mesh and the thickness.", "The moments are sizes, for each element's outermost atoms, however deep those lie. Each is within a sphere whose radius is about 0.4 of its atom's shortest bond, so a change in that bond at the face changes the value by that alone.", "The cut breaks 47.9 Ni–Ni (2.46 to 2.47 Å), 8.0 Co–Co (2.46 Å) and 8.0 Co–Ni (2.47 Å) bonds per nm², for the two new faces together.", "The slab is bare and stoichiometric. A learned potential (PET-OMat) chose its cut and starting positions, from which r²SCAN relaxed it. A reconstruction may have been missed, and no other thickness was tried.", "The remaining notes are on the crystal's structure and ground state.", "r²SCAN puts the magnetic metals Cr, Fe and Co too low in energy beside many of their compounds, so one that has been made can seem unstable, most of all where that element is among its competing phases.", "r²SCAN can give a metal moments that are too large, or that the real one lacks, and can choose the wrong order."], "structure": {"cell": {"a": 2.456, "c": 30.306}, "sites": [["Co", "3a", 0, 0, 0], ["Ni", "6c", 0, 0, 0.1998], ["Ni", "6c", 0, 0, 0.4]], "relaxed_in": "r²SCAN", "starting_structure": "a calculated one from the Alexandria database", "slab": {"atoms": 25, "thickness_A": 10.5, "surface_cell": {"a": 2.46, "b": 10.2, "gamma": 90.0}}}, "values": {"surface_energy_J_per_m2": 2.42, "work_function_eV": 4.73, "tensile_surface_stress_averaged_over_directions_N_per_m": 2.0, "outer_atoms_move_out_from_slab_middle_A": {"Ni": -0.11}, "moment_within_spheres_of_topmost_atoms_μB": {"Ni": 0.89, "Co": 2.03}, "their_moment_within_spheres_in_the_crystal_μB": {"Ni": 0.8, "Co": 1.99}}, "ground_state": {"method": "r²SCAN", "program": "dft", "energy_above_hull_meV_per_atom": 14, "magnetic_order": "ferromagnetic"}, "run_times": {"this_property": ["The learned potential PET-OMat, first guess at the structure, which DFT may not use (5 atoms): 13 s on 4 vCPUs (AMD EPYC).", "The learned potential PET-OMat, screening and relaxations of candidate slabs, 3 runs (at most 96 atoms): from 25 s (1 face) to 1.7 min (14 faces) on 16 vCPUs, summing to 2.6 min.", "r²SCAN relaxation in a fixed cell, 4 runs (spin-polarised, cell with vacuum): from 9 s (10 atoms, 225 k-points, 3 steps) to 2.8 min (50 atoms, 30 k-points, 4 steps) on 16 vCPUs (AMD EPYC), summing to 4.9 min.", "r²SCAN single point, 8 runs (spin-polarised): from 18 s (10 atoms, 484 k-points, cell with vacuum) to 2.5 min (50 atoms, 66 k-points, cell with vacuum) on 16 vCPUs (AMD EPYC), summing to 11 min.", "Together these used 4.9 vCPU-hours.", "These runs were for 4 cuts of its faces together."]}}